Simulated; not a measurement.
{"formula": "HgCo2Cl6", "space_group": "C2/c", "property": "electric field gradients and quadrupole couplings", "method": {"name": "r²SCAN+U+rVV10 (U = 2.3 eV on Co)", "program": "dft", "known_error": "These runs use the DFT code's usual PAW data, as the ground state did."}, "notes": ["The gradients are for atoms at rest. Vzz is the tensor's principal value of largest size. A coupling is the size of eQVzz/h, for the isotope's tabulated quadrupole moment Q (Stone, IAEA, INDC(NDS)-0833, 2021). A site's number counts its element's sites in the structure's order.", "Spin–orbit coupling is left out, which can move the gradients at and beside Hg. In our tests it moved some heavy elements' by next to nothing, and Bi's in Bi₂Se₃ by over half.", "We haven't compared a gradient at Hg with measurement, so the known error doesn't cover it.", "The gradients are those of the magnetic state, whose order, uneven filling of the orbitals or slight distortion can give a site a gradient or an asymmetry that the structure's symmetry forbids. Where it makes a site's atoms differ, the largest is given. An NQR line leaves out the hyperfine field of that order, which would split it.", "The remaining notes are on the crystal's structure and ground state.", "In our tests on five chlorides and bromides, the gap in r²SCAN with a U was up to 1.5 eV too narrow.", "r²SCAN+U+rVV10 can choose the wrong magnetic order, or give one to a crystal that really has none."], "caution": "Some of these results are doubtful; see the notes after them.", "values": {"sites": {"Hg": {"Vzz_1e21_V_per_m2": 20.5, "asymmetry": 0.51, "Vzz_axis": "along b", "isotope": "201Hg", "quadrupole_coupling_size_MHz": 192, "highest_NQR_line_MHz": 99.8}, "Co": {"Vzz_1e21_V_per_m2": 1.59, "asymmetry": 0.66, "isotope": "59Co", "quadrupole_coupling_size_MHz": 16.1, "highest_NQR_line_MHz": 3.29}, "Cl1": {"Vzz_1e21_V_per_m2": 12.1, "asymmetry": 0.97, "isotope": "35Cl", "quadrupole_coupling_size_MHz": 23.8, "highest_NQR_line_MHz": 13.7}, "Cl2": {"Vzz_1e21_V_per_m2": -13.0, "asymmetry": 0.91, "isotope": "35Cl", "quadrupole_coupling_size_MHz": 25.8, "highest_NQR_line_MHz": 14.6}, "Cl3": {"Vzz_1e21_V_per_m2": -10.2, "asymmetry": 0.72, "isotope": "35Cl", "quadrupole_coupling_size_MHz": 20.2, "highest_NQR_line_MHz": 10.9}}}, "structure": {"cell": {"a": 13.14, "b": 11.636, "c": 6.361, "beta": 111.76}, "sites": [["Hg", "4e", 0, 0.1689, 0.25], ["Co", "8f", 0.1938, 0.4192, 0.2721], ["Cl", "8f", 0.122, 0.0718, 0.6219], ["Cl", "8f", 0.1301, 0.2525, 0.084], ["Cl", "8f", 0.1282, 0.419, 0.5592]], "relaxed_in": "r²SCAN+U+rVV10 (U = 2.3 eV on Co)", "starting_structure": "a calculated one from the Alexandria database"}, "ground_state": {"method": "r²SCAN+U+rVV10", "program": "dft", "energy_above_hull_meV_per_atom": 74, "magnetic_order": "antiferromagnetic"}, "notes_on_the_results": {"notes": ["Where the asymmetry is near 1, Vzz's sign and axis say little.", "The remaining notes are on the crystal's structure and ground state.", "The crystal's relaxation moved far from the starting structure.", "The electrons with a U may settle in several states, and this is the lowest that a search found in this cell."]}, "run_times": {"this_property": ["r²SCAN+U+rVV10 single point with electric field gradients (18 atoms, 90 k-points, spin-polarised): 12 min on 4 vCPUs (Intel Xeon)."]}}